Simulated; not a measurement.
{"formula": "LaRu3Ga2", "space_group": "P6/mmm", "property": "optical response and colour of a metal", "method": {"name": "r²SCAN", "program": "dft", "known_error": "In our tests on 21 metals, its reflectance near 633 nm missed the measured one by 4 percentage points in the median, but by 19 to 28 in copper, TiN and AuAl₂, and in an earlier test by 38 in VN."}, "notes": ["The spectrum is that of independent particles, without local fields or spin–orbit coupling. The free electrons' damping isn't calculated, but taken as 0.1 eV. The transitions between bands are smeared by 0.1 eV, and their lifetimes, which would smooth peaks and dips, are left out.", "A reflectance is a flat surface's at normal incidence, and the colour is that of its mirror reflection in daylight. They and ε are means over polarisations. The film is free-standing and has that mean ε, and the sunlight is AM1.5G. The sphere is far smaller than the wavelength, and a value for a range is a mean over photon energy.", "These are the figures of the magnetic order that is given, and can change much with that order. The plasma energy and colour can be far off if the moments are false. r²SCAN misplaces the f levels of La, so the transitions from or to them are unreliable.", "The lowest plasmon is taken as the first energy at which ε₁ rises through zero with an ε₂ under 2, or under 5 if that zero is sharp. The strongest peak of energy loss can lie far higher. Over 8 eV ε₁ often grazes zero, so the plasmon can be many eV wide, and another zero could have counted. Its energy hasn't been tested against measurement.", "The remaining notes are on the crystal's structure and ground state.", "r²SCAN can give a metal moments that are too large, or that the real one lacks, and can choose the wrong order."], "caution": "The crystal's structure or ground state is in some doubt; see the notes after the results.", "structure": {"cell": {"a": 5.509, "c": 4.028}, "sites": [["La", "1a", 0, 0, 0], ["Ru", "3g", 0.5, 0, 0.5], ["Ga", "2c", "1/3", "2/3", 0]], "relaxed_in": "r²SCAN", "starting_structure": "a calculated one from the Alexandria database"}, "values": {"unscreened_plasma_energy_of_free_electrons_eV": 5.36, "least_unscreened_plasma_energy_over_polarisations_eV": 4.43, "polarisation_of_plasmon_and_onset": "along c", "lowest_plasmon_eV": 14.17, "interband_onset_eV": null, "reflectance_percent": {"450 nm": 51, "550 nm": 55, "633 nm": 61, "650 nm": 62}, "permittivity_at_633_nm": {"ε1": -7.0, "ε2": 16}, "interband_ε2": {"0.5 eV": 57, "0.75 eV": 72, "1 eV": 53, "1.25 eV": 34, "1.5 eV": 17, "2 eV": 15, "3 eV": 12, "5 eV": 8.5}, "plasmonic_quality_−ε1/ε2_at_633_nm": 0.45, "colour_CIELAB": {"L*": 79, "a*": 2, "b*": 4, "C*": 5}, "sunlight_absorbed_by_an_opaque_piece_percent": 34, "daylight_through_a_10_nm_film_percent": 29, "width_of_hyperbolic_range_eV": 0.0, "absorption_of_a_small_sphere_in_water_um2_per_um3": {"400 to 700 nm": 19, "700 to 1350 nm": 4.3}, "mean_interband_ε2_from_800_to_2500_nm": 48}, "ground_state": {"method": "r²SCAN", "program": "dft", "energy_above_hull_meV_per_atom": 59, "magnetic_order": "ferromagnetic"}, "notes_on_the_results": {"notes": ["The free electrons' plasma energy is 5.36 eV (4.4 across c and 6.8 along c). The plasmon is given for light polarised along c, where the crystal conducts best. That polarisation's ε₁ first rises through zero at 7.75 eV, but with an ε₂ of 3.0 that is too damped to count as a plasmon. With such a loss a zero counts only if its width is under a fifth of its energy, and this one's width is more than that energy. The lowest zero that is sharp, or has little loss, is the plasmon at 14.17 eV.", "Up to 8 eV, the mean ε₂ of the transitions between bands has a local peak of 73 at 0.8 eV. For light polarised along c, the ε₂ of the transitions between bands is already over 1 at 0.3 eV, the lowest energy that is looked at, so no onset is given. A clear window, in which it stays under 1 just above the plasmon, is looked for only where the plasmon lies under 5 eV.", "At 633 nm, depending on the polarisation, it reflects 57% across c and 67% along c, a contrast of 10 points.", "The absorption of a small sphere of it in water has no strong, clear peak between 0.5 and 5 eV, but rises to 54 μm² per μm³ by 5 eV. The sphere's plasmon needs ε₁ near −3.5 and a small ε₂.", "From 3.94 eV to 5.00 eV, ε₁ is negative for one polarisation and positive for another, and that is the widest of several such stretches. But to count as hyperbolic it has to be larger in size than ε₂ in both, and no such range is 0.05 eV wide. Within that stretch it comes nearest at 4.44 eV, where ε is 0.82 + 8.1i across c and −2.5 + 6.6i along c.", "The remaining notes are on the crystal's structure and ground state.", "The ground state leaves out spin–orbit coupling, which is strong on Ru, and can change or remove the moments, and with them the order and any gap."]}, "run_times": {"this_property": ["r²SCAN single point with independent-particle optics (6 atoms, 972 k-points, 105 bands, k·p interpolation between the k-points, spin-polarised): 2.4 min on 4 vCPUs (AMD EPYC)."]}}